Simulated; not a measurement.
{"formula": "Au2HfTe3", "space_group": "C2/m", "property": "Mössbauer parameters", "of": {"nucleus": "197Au"}, "method": {"name": "r²SCAN+rVV10", "program": "dft", "known_error": "Those of linear gold(I) were 11 to 38% too small, and those of square-planar gold(III) up to 1.9 mm/s off, most of all where the measured one is near zero."}, "notes": ["Spin–orbit coupling is left out, which can move the gradients at and beside Au, Hf and Te. In our tests it moved some heavy elements' by next to nothing, and Bi's in Bi₂Se₃ by over half.", "The remaining notes are on the crystal's structure and ground state.", "Without spin–orbit coupling, a narrow gap in r²SCAN+rVV10 of a compound of Sb, Te, Hg or Tl can be too wide as well as too narrow."], "structure": {"cell": {"a": 20.597, "b": 4.187, "c": 7.5, "beta": 96.11}, "sites": [["Au", "4i", 0.0498, 0, 0.1507], ["Au", "4i", 0.2962, 0, 0.5438], ["Hf", "4i", 0.3537, 0, 0.9352], ["Te", "4i", 0.0938, 0, 0.8218], ["Te", "4i", 0.2457, 0, 0.1924], ["Te", "4i", 0.4248, 0, 0.6236]], "relaxed_in": "r²SCAN+rVV10", "starting_structure": "a guess, made by putting other elements into another crystal's structure, and relaxing or resizing it with learned potentials"}, "values": {"sites": {"Au1": {"isomer_shift_mm_per_s": null, "quadrupole_splitting_mm_per_s": 2.07, "Vzz_1e21_V_per_m2": 18.9, "asymmetry": 0.46, "Vzz_axis": "towards a neighbouring Te"}, "Au2": {"isomer_shift_mm_per_s": null, "quadrupole_splitting_mm_per_s": -2.63, "Vzz_1e21_V_per_m2": -24.7, "asymmetry": 0.14, "Vzz_axis": "at 23° to its shortest bond (to Te)"}}}, "ground_state": {"method": "r²SCAN+rVV10", "program": "dft", "energy_above_hull_meV_per_atom": 45, "magnetic_order": "none"}, "notes_on_the_results": {"notes": ["The parameters are for atoms at rest. Velocities are for the γ ray of 77.3 keV. The splitting has the sign of eQVzz, for the ground level's tabulated quadrupole moment Q of +547 mb (Stone, IAEA, INDC(NDS)-0833, 2021). A site's number counts its element's sites in the structure's order.", "At Au1 the isomer shift comes out as +0.82 mm/s.", "At Au2 the isomer shift comes out as +0.30 mm/s.", "By Löwdin's projections in the DFT code, Au1's d orbitals hold 9.68 electrons, and dxy + dx²−y² − (dxz + dyz)/2 − dz² is +0.02, with z along the axis of Vzz; Au2's d orbitals hold 9.75 electrons, and dxy + dx²−y² − (dxz + dyz)/2 − dz² is +0.06, with z along the axis of Vzz. These counts move charge from anions to cations, so they compare only between sites with like neighbours, and to about 0.03 electron. A positive imbalance makes Vzz more positive, but uneven p orbitals, which aren't counted, often outweigh it.", "The isomer shift is against a source in Pt, from the density at the nucleus by a straight line that is fitted to the measured shifts of 12 sites. It misses those by nearly a fifth of their range, so the shift isn't given as a value."]}, "run_times": {"this_property": ["r²SCAN+rVV10 single point with electric field gradients (12 atoms, 135 k-points): 49 s on 4 vCPUs (Intel Xeon).", "r²SCAN+rVV10 single point (12 atoms, 135 k-points): 21 s on 16 vCPUs (AMD EPYC).", "Together these used 8.9 vCPU-minutes."]}}